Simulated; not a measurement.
{"material": "amorphous Zr₀.₈Y₀.₂O₁.₉ on Si", "family": "amorphous insulators on silicon, germanium and other cubic channels", "design": {"channel": "Si", "host": "Zr", "guest": "Y", "share": 0.2, "nitrogen": 0}, "what": "one periodic stack of amorphous Zr₀.₈Y₀.₂O₁.₉ and Si(001), with two interfaces", "formula": "Y8Zr32O92Si88", "method": "A stack is periodic, with two abrupt interfaces on Si(001), and has no native oxide, interlayer, hydrogen or fixed charge. The insulator has just enough extra anions to take the electrons of the faces' cut bonds. The insulator was melted and quenched between the faces by the learned potential PET-MAD, with every mass set to 25 u, under restraints that keep the channel whole, its back bonds free of anions, the anions apart and the film unpolarised. Then r²SCAN relaxed it for up to about eight steps at one k-point, with the channel's inner planes held, and lined up the two sides by the potentials at their atoms. The insulator's edges are medians over 6 cells of the glass alone, which PET-MAD quenched and r²SCAN relaxed. They are from PBE0 with 1/ε∞ of exact exchange, in one snapshot of PET-MAD's zero-point and 300 K vibrations. The channel's edges are HSE06's at r²SCAN's lattice, with the valence edge raised as spin–orbit coupling raises r²SCAN's. The code is our DFT code, but for the channel's lattice and spin–orbit shift and the glass's ε∞, which are VASP's.", "check_against_measurements": {"summary": "This method failed its check, against internal photoemission from one group on 12 channels and photoemission from seven groups on silicon. Between channels, a change in the insulator's conduction edge over the channel's valence edge was 0.68 eV off (root mean square), where 0.5 was allowed and predicting no change gives 0.70. A change of insulator was 0.69 eV off for electrons, against 0.64, and 0.87 for holes, against 0.92. Without silica, both were about twice as far off as predicting no change. Against internal photoemission, the conduction edges of insulators other than silica lay 0.5 eV too low on silicon, on average, and 0.5 eV too high on germanium. Barriers for holes were 0.7 eV too high on average, and Al₂O₃'s and HfO₂'s on silicon 0.9 to 2.3 eV too high. Nine of the alloy channels weren't compared, SiGe among them. The channel's gap, which the barrier for electrons subtracts, is unchecked, as are the density, the permittivity and the bonds.", "properties": {}}, "caveats": ["The potential feels no long-range field, and it sets where the ions near the interface end up, and so the interface's dipole. Melting eight pairs again in r²SCAN moved their mean barriers by up to 0.7 eV, and the standard errors leave that out.", "A stack has a gap if r²SCAN gives it over 0.3 eV at its one k-point. The others are averaged in, and the mean is unsound if they are the majority.", "By our own rule, a cell is partly crystallised if its cations' strongest Bragg peak is over half a perfect crystal's. Glassy ones have 0.15 to 0.4 of it, and some lie between.", "The hybrid's gaps of these glasses can miss those of real films by about 2 eV either way. Silica's is 9.9 eV against a measured 8.9 (Afanas'ev and Stesmans, 2000)."], "why_null": "On silicon, melts by this potential put the conduction edges of Al₂O₃, AlN and ZrO₂ 0.9 to 1.7 eV below those from internal photoemission, so such melts' barriers are left null where the cations are mostly Al or mostly Zr.", "against_photoemission": "This very pair wasn't compared. In the check's ZrO₂ on Si, the insulator's conduction edge over the channel's valence edge is 0.57 eV below the median of 3 series of measurements (whose values span 1.0 eV), and the barrier for holes is 0.30 eV above the median of 3 series of measurements (whose values span 0.6 eV). This design may miss by another amount.", "this_stack": {"electron_barrier_ev": null, "hole_barrier_ev": null, "r2scan_gap_at_one_k_point_ev": 1.16}, "mean_of_all_stacks": {"electron_barrier_ev": null, "hole_barrier_ev": null, "percent_with_a_gap": 100.0}, "partly_crystallised": false, "strongest_bragg_peak_of_the_cations": 0.306, "mean_atom_of_the_channel_faces": {"bonds_to_insulator_anions": 2.062, "bonds_to_insulator_cations": 0.0, "bonds_along_the_face": 0.0, "share_with_under_four_bonds": 0.0}, "largest_force_left_ev_angstrom": 0.234, "quench_ps": 13.8, "structure_from_learned_potential": {"lattice_angstrom": [[10.88, 0.0, 0.0], [0.0, 10.88, 0.0], [0.0, 0.0, 30.813]], "sites_fractional": [["Si", 0.9835, 0.9949, 0.4404], ["Si", 0.2827, 0.2856, 0.4423], ["Si", 0.026, 0.5323, 0.4374], ["Si", 0.2401, 0.7364, 0.4441], ["Si", 0.5287, 0.0299, 0.4456], ["Si", 0.7283, 0.2445, 0.4431], ["Si", 0.4999, 0.484, 0.4397], ["Si", 0.7901, 0.7761, 0.4467], ["Si", 0.1338, 0.3823, 0.3979], ["Si", 0.3817, 0.1309, 0.4003], ["Si", 0.1278, 0.878, 0.3996], ["Si", 0.3794, 0.626, 0.3995], ["Si", 0.6228, 0.3699, 0.3934], ["Si", 0.8709, 0.1328, 0.3984], ["Si", 0.6319, 0.8767, 0.4036], ["Si", 0.8804, 0.6367, 0.3959], ["Si", 0.0026, 0.2537, 0.3549], ["Si", 0.2532, 0.0036, 0.3556], ["Si", 0.0064, 0.7564, 0.3522], ["Si", 0.2555, 0.5052, 0.3529], ["Si", 0.4982, 0.2477, 0.3512], ["Si", 0.7496, 0.0013, 0.3547], ["Si", 0.5044, 0.7541, 0.3562], ["Si", 0.7524, 0.5028, 0.3538], ["Si", 0.125, 0.125, 0.3089], ["Si", 0.375, 0.375, 0.3089], ["Si", 0.125, 0.625, 0.3089], ["Si", 0.375, 0.875, 0.3089], ["Si", 0.625, 0.125, 0.3089], ["Si", 0.875, 0.375, 0.3089], ["Si", 0.625, 0.625, 0.3089], ["Si", 0.875, 0.875, 0.3089], ["Si", 0.0, 0.0, 0.2648], ["Si", 0.25, 0.25, 0.2648], ["Si", 0.0, 0.5, 0.2648], ["Si", 0.25, 0.75, 0.2648], ["Si", 0.5, 0.0, 0.2648], ["Si", 0.75, 0.25, 0.2648], ["Si", 0.5, 0.5, 0.2648], ["Si", 0.75, 0.75, 0.2648], ["Si", 0.125, 0.375, 0.2207], ["Si", 0.375, 0.125, 0.2207], ["Si", 0.125, 0.875, 0.2207], ["Si", 0.375, 0.625, 0.2207], ["Si", 0.625, 0.375, 0.2207], ["Si", 0.875, 0.125, 0.2207], ["Si", 0.625, 0.875, 0.2207], ["Si", 0.875, 0.625, 0.2207], ["Si", 0.0, 0.25, 0.1765], ["Si", 0.25, 0.0, 0.1765], ["Si", 0.0, 0.75, 0.1765], ["Si", 0.25, 0.5, 0.1765], ["Si", 0.5, 0.25, 0.1765], ["Si", 0.75, 0.0, 0.1765], ["Si", 0.5, 0.75, 0.1765], ["Si", 0.75, 0.5, 0.1765], ["Si", 0.125, 0.125, 0.1324], ["Si", 0.375, 0.375, 0.1324], ["Si", 0.125, 0.625, 0.1324], ["Si", 0.375, 0.875, 0.1324], ["Si", 0.625, 0.125, 0.1324], ["Si", 0.875, 0.375, 0.1324], ["Si", 0.625, 0.625, 0.1324], ["Si", 0.875, 0.875, 0.1324], ["Si", 0.9895, 0.0049, 0.0881], ["Si", 0.2581, 0.2422, 0.0904], ["Si", 0.9974, 0.5034, 0.0864], ["Si", 0.2452, 0.7502, 0.0854], ["Si", 0.4953, 0.0024, 0.0872], ["Si", 0.7413, 0.2553, 0.0858], ["Si", 0.4946, 0.5018, 0.0865], ["Si", 0.754, 0.7487, 0.0871], ["Si", 0.1246, 0.3601, 0.0508], ["Si", 0.3795, 0.1326, 0.0402], ["Si", 0.1111, 0.8796, 0.0437], ["Si", 0.3633, 0.6179, 0.0395], ["Si", 0.6088, 0.3733, 0.0391], ["Si", 0.8562, 0.1213, 0.0417], ["Si", 0.6158, 0.8669, 0.0459], ["Si", 0.8789, 0.6333, 0.0371], ["Si", 0.0148, 0.2249, 0.0058], ["Si", 0.2195, 0.0239, 0.0037], ["Si", 0.9715, 0.803, 0.9892], ["Si", 0.2445, 0.4652, 0.001], ["Si", 0.4674, 0.2842, 0.9794], ["Si", 0.7356, 0.9799, 0.9974], ["Si", 0.5146, 0.726, 0.9994], ["Si", 0.722, 0.5241, 0.9997], ["O", 0.2592, 0.9617, 0.957], ["O", 0.967, 0.3099, 0.9668], ["O", 0.0659, 0.807, 0.6485], ["O", 0.0837, 0.3132, 0.813], ["O", 0.4585, 0.0126, 0.5874], ["O", 0.0502, 0.0718, 0.4782], ["O", 0.8055, 0.8028, 0.6161], ["Zr", 0.136, 0.1229, 0.5336], ["Zr", 0.7437, 0.0112, 0.8847], ["O", 0.4269, 0.4484, 0.5888], ["Zr", 0.9843, 0.4692, 0.9356], ["O", 0.0797, 0.506, 0.7056], ["Y", 0.8362, 0.8912, 0.55], ["O", 0.2806, 0.3625, 0.7632], ["O", 0.8096, 0.4853, 0.6368], ["O", 0.003, 0.0343, 0.5675], ["Y", 0.8785, 0.3936, 0.6952], ["O", 0.9669, 0.4924, 0.4836], ["O", 0.67, 0.7855, 0.7172], ["Zr", 0.8333, 0.1473, 0.7666], ["Zr", 0.1514, 0.2159, 0.7629], ["Y", 0.5913, 0.8163, 0.6161], ["Zr", 0.3908, 0.8665, 0.5398], ["Zr", 0.6309, 0.4629, 0.622], ["O", 0.532, 0.9359, 0.7792], ["O", 0.3838, 0.6131, 0.7335], ["O", 0.4975, 0.242, 0.5363], ["O", 0.3915, 0.3864, 0.4607], ["O", 0.9331, 0.0363, 0.8948], ["O", 0.4478, 0.8461, 0.6804], ["O", 0.0223, 0.7857, 0.5494], ["O", 0.5351, 0.3207, 0.7689], ["O", 0.1187, 0.5951, 0.7983], ["O", 0.3031, 0.7843, 0.4884], ["Zr", 0.5582, 0.9614, 0.7127], ["Zr", 0.5818, 0.0836, 0.5461], ["Y", 0.7359, 0.8454, 0.7925], ["Zr", 0.1092, 0.9622, 0.9032], ["Zr", 0.7626, 0.5003, 0.8076], ["O", 0.7697, 0.3339, 0.4817], ["O", 0.2977, 0.8471, 0.8054], ["O", 0.1255, 0.6391, 0.4588], ["O", 0.9086, 0.0181, 0.6646], ["O", 0.7801, 0.2216, 0.8905], ["O", 0.8811, 0.8957, 0.4623], ["Zr", 0.2866, 0.6733, 0.7855], ["Zr", 0.114, 0.9304, 0.7798], ["O", 0.1231, 0.0339, 0.7254], ["Zr", 0.2576, 0.4426, 0.701], ["O", 0.6573, 0.0126, 0.9522], ["O", 0.2509, 0.5194, 0.5322], ["O", 0.2922, 0.3685, 0.8729], ["O", 0.5759, 0.6312, 0.6467], ["Zr", 0.1481, 0.4637, 0.8458], ["Zr", 0.7693, 0.1416, 0.6386], ["Y", 0.9354, 0.723, 0.8698], ["O", 0.4194, 0.1913, 0.8409], ["O", 0.2326, 0.2472, 0.4903], ["O", 0.4603, 0.7152, 0.5664], ["O", 0.7701, 0.8379, 0.867], ["O", 0.4218, 0.1613, 0.9446], ["O", 0.3417, 0.5422, 0.8257], ["O", 0.1385, 0.5134, 0.9678], ["O", 0.1952, 0.2618, 0.6873], ["Zr", 0.4066, 0.9994, 0.8223], ["O", 0.4123, 0.3579, 0.674], ["Zr", 0.9558, 0.2058, 0.8564], ["O", 0.6698, 0.4761, 0.5605], ["O", 0.8778, 0.49, 0.757], ["O", 0.5453, 0.9781, 0.8748], ["Zr", 0.5616, 0.2897, 0.7068], ["O", 0.7493, 0.9901, 0.7382], ["Zr", 0.354, 0.3532, 0.538], ["O", 0.9826, 0.2291, 0.7294], ["Zr", 0.4351, 0.3744, 0.8183], ["Zr", 0.064, 0.605, 0.5322], ["Zr", 0.7636, 0.5103, 0.5092], ["O", 0.6723, 0.9755, 0.6582], ["O", 0.0018, 0.092, 0.7991], ["O", 0.6358, 0.8927, 0.5477], ["O", 0.7897, 0.4793, 0.9537], ["O", 0.3404, 0.3692, 0.9756], ["O", 0.069, 0.5826, 0.8879], ["Zr", 0.0556, 0.1314, 0.6718], ["Zr", 0.9846, 0.6477, 0.7491], ["O", 0.778, 0.7056, 0.4927], ["O", 0.8979, 0.5693, 0.5553], ["O", 0.1607, 0.7641, 0.7415], ["O", 0.6346, 0.6116, 0.7793], ["O", 0.7446, 0.2239, 0.7105], ["O", 0.6456, 0.4609, 0.701], ["Zr", 0.1152, 0.8962, 0.5951], ["O", 0.6386, 0.1291, 0.4628], ["O", 0.0259, 0.8099, 0.9388], ["O", 0.0221, 0.3591, 0.8866], ["O", 0.4732, 0.9919, 0.4933], ["O", 0.9388, 0.8489, 0.7536], ["O", 0.8473, 0.8868, 0.9822], ["O", 0.2337, 0.9795, 0.5428], ["O", 0.8666, 0.6748, 0.8051], ["O", 0.4732, 0.8041, 0.9566], ["Zr", 0.4557, 0.9703, 0.9321], ["O", 0.6292, 0.2714, 0.6364], ["O", 0.1119, 0.1209, 0.9849], ["O", 0.7633, 0.046, 0.8213], ["O", 0.4732, 0.1196, 0.6959], ["O", 0.276, 0.8013, 0.5984], ["O", 0.2461, 0.2416, 0.5748], ["O", 0.188, 0.0462, 0.635], ["Y", 0.9364, 0.6397, 0.6237], ["O", 0.3146, 0.9938, 0.8826], ["Zr", 0.6977, 0.3797, 0.9014], ["Zr", 0.3044, 0.1992, 0.8933], ["Y", 0.3481, 0.1744, 0.6373], ["O", 0.8272, 0.2912, 0.8078], ["O", 0.5987, 0.4206, 0.8472], ["Zr", 0.3171, 0.6002, 0.5902], ["O", 0.2904, 0.5865, 0.6558], ["O", 0.5621, 0.3402, 0.9421], ["O", 0.6176, 0.6247, 0.9832], ["O", 0.0762, 0.8692, 0.8485], ["O", 0.889, 0.6811, 0.6938], ["O", 0.5941, 0.5339, 0.4752], ["O", 0.926, 0.2446, 0.6429], ["O", 0.2516, 0.0759, 0.7924], ["Y", 0.2558, 0.7742, 0.6766], ["Zr", 0.5717, 0.6251, 0.7159], ["O", 0.8184, 0.5129, 0.8714], ["Zr", 0.8359, 0.8632, 0.6901], ["O", 0.7492, 0.0943, 0.5756], ["O", 0.1322, 0.1442, 0.8855], ["O", 0.1187, 0.591, 0.5936]]}, "structure_after_r2scan": {"lattice_angstrom": [[10.88, 0.0, 0.0], [0.0, 10.88, 0.0], [0.0, 0.0, 30.813]], "sites_fractional": [["Si", 0.9793, 0.988, 0.4427], ["Si", 0.2819, 0.2795, 0.441], ["Si", 0.0242, 0.5279, 0.4377], ["Si", 0.2354, 0.7338, 0.4431], ["Si", 0.5282, 0.0259, 0.4436], ["Si", 0.7289, 0.2417, 0.4434], ["Si", 0.499, 0.4782, 0.4413], ["Si", 0.7864, 0.7667, 0.4444], ["Si", 0.1337, 0.3802, 0.398], ["Si", 0.3823, 0.1284, 0.3992], ["Si", 0.1273, 0.8791, 0.4003], ["Si", 0.3797, 0.6238, 0.401], ["Si", 0.6235, 0.369, 0.3942], ["Si", 0.8723, 0.1296, 0.3999], ["Si", 0.6322, 0.8739, 0.4028], ["Si", 0.8813, 0.6322, 0.3947], ["Si", 0.0019, 0.252, 0.355], ["Si", 0.2522, 0.0024, 0.3549], ["Si", 0.0067, 0.7565, 0.352], ["Si", 0.2556, 0.5046, 0.3531], ["Si", 0.4993, 0.2483, 0.351], ["Si", 0.7503, 0.0009, 0.3546], ["Si", 0.5028, 0.7522, 0.3559], ["Si", 0.7517, 0.5012, 0.3533], ["Si", 0.125, 0.125, 0.3089], ["Si", 0.375, 0.375, 0.3089], ["Si", 0.125, 0.625, 0.3089], ["Si", 0.375, 0.875, 0.3089], ["Si", 0.625, 0.125, 0.3089], ["Si", 0.875, 0.375, 0.3089], ["Si", 0.625, 0.625, 0.3089], ["Si", 0.875, 0.875, 0.3089], ["Si", 0.0, 0.0, 0.2648], ["Si", 0.25, 0.25, 0.2648], ["Si", 0.0, 0.5, 0.2648], ["Si", 0.25, 0.75, 0.2648], ["Si", 0.5, 0.0, 0.2648], ["Si", 0.75, 0.25, 0.2648], ["Si", 0.5, 0.5, 0.2648], ["Si", 0.75, 0.75, 0.2648], ["Si", 0.125, 0.375, 0.2207], ["Si", 0.375, 0.125, 0.2207], ["Si", 0.125, 0.875, 0.2207], ["Si", 0.375, 0.625, 0.2207], ["Si", 0.625, 0.375, 0.2207], ["Si", 0.875, 0.125, 0.2207], ["Si", 0.625, 0.875, 0.2207], ["Si", 0.875, 0.625, 0.2207], ["Si", 0.0, 0.25, 0.1765], ["Si", 0.25, 0.0, 0.1765], ["Si", 0.0, 0.75, 0.1765], ["Si", 0.25, 0.5, 0.1765], ["Si", 0.5, 0.25, 0.1765], ["Si", 0.75, 0.0, 0.1765], ["Si", 0.5, 0.75, 0.1765], ["Si", 0.75, 0.5, 0.1765], ["Si", 0.125, 0.125, 0.1324], ["Si", 0.375, 0.375, 0.1324], ["Si", 0.125, 0.625, 0.1324], ["Si", 0.375, 0.875, 0.1324], ["Si", 0.625, 0.125, 0.1324], ["Si", 0.875, 0.375, 0.1324], ["Si", 0.625, 0.625, 0.1324], ["Si", 0.875, 0.875, 0.1324], ["Si", 0.9908, 0.0034, 0.0886], ["Si", 0.2607, 0.24, 0.0909], ["Si", 0.9987, 0.5031, 0.087], ["Si", 0.2471, 0.7492, 0.0861], ["Si", 0.4961, 0.0024, 0.0876], ["Si", 0.7424, 0.2551, 0.0859], ["Si", 0.4981, 0.4995, 0.0861], ["Si", 0.7555, 0.7477, 0.0872], ["Si", 0.1276, 0.3611, 0.0527], ["Si", 0.3839, 0.132, 0.0398], ["Si", 0.1144, 0.8785, 0.0447], ["Si", 0.3668, 0.6189, 0.0404], ["Si", 0.6154, 0.3741, 0.0376], ["Si", 0.8578, 0.12, 0.0425], ["Si", 0.6176, 0.8678, 0.047], ["Si", 0.8832, 0.6323, 0.0368], ["Si", 0.0184, 0.2248, 0.0089], ["Si", 0.2223, 0.0234, 0.0052], ["Si", 0.9752, 0.8035, 0.9911], ["Si", 0.2497, 0.4647, 0.0034], ["Si", 0.4735, 0.2838, 0.98], ["Si", 0.7381, 0.9782, 0.9983], ["Si", 0.5177, 0.7282, 0.0005], ["Si", 0.7259, 0.5266, 0.9984], ["O", 0.2588, 0.9623, 0.9581], ["O", 0.9679, 0.3064, 0.9693], ["O", 0.076, 0.81, 0.6489], ["O", 0.0855, 0.3088, 0.8142], ["O", 0.4877, 0.9836, 0.5824], ["O", 0.0221, 0.0521, 0.4881], ["O", 0.8249, 0.8122, 0.6082], ["Zr", 0.1337, 0.1299, 0.5356], ["Zr", 0.7358, 0.0137, 0.8854], ["O", 0.436, 0.4507, 0.5833], ["Zr", 0.9858, 0.4677, 0.9407], ["O", 0.0938, 0.5419, 0.7018], ["Y", 0.8711, 0.917, 0.5453], ["O", 0.2881, 0.3371, 0.7566], ["O", 0.817, 0.4866, 0.6439], ["O", 0.0162, 0.0415, 0.5768], ["Y", 0.9368, 0.3916, 0.6922], ["O", 0.9679, 0.4881, 0.4845], ["O", 0.6629, 0.7833, 0.7229], ["Zr", 0.8106, 0.1611, 0.7655], ["Zr", 0.14, 0.2111, 0.762], ["Y", 0.6208, 0.8166, 0.6015], ["Zr", 0.3869, 0.866, 0.5368], ["Zr", 0.6431, 0.469, 0.6245], ["O", 0.5251, 0.9493, 0.7783], ["O", 0.3475, 0.599, 0.7336], ["O", 0.4751, 0.213, 0.5516], ["O", 0.392, 0.3761, 0.4618], ["O", 0.9272, 0.0332, 0.8944], ["O", 0.4319, 0.8077, 0.6953], ["O", 0.0398, 0.7939, 0.5479], ["O", 0.5414, 0.2899, 0.7644], ["O", 0.0899, 0.6015, 0.8043], ["O", 0.2891, 0.7817, 0.4892], ["Zr", 0.5466, 0.9472, 0.7119], ["Zr", 0.6013, 0.0785, 0.5395], ["Y", 0.725, 0.8625, 0.7925], ["Zr", 0.1028, 0.9553, 0.902], ["Zr", 0.7455, 0.4936, 0.8], ["O", 0.7716, 0.324, 0.484], ["O", 0.3224, 0.8216, 0.8134], ["O", 0.1215, 0.6369, 0.4583], ["O", 0.9045, 0.0219, 0.6677], ["O", 0.7736, 0.2193, 0.8903], ["O", 0.8786, 0.8826, 0.4615], ["Zr", 0.2668, 0.665, 0.7887], ["Zr", 0.0883, 0.9351, 0.7807], ["O", 0.1161, 0.0425, 0.7242], ["Zr", 0.2653, 0.4306, 0.6969], ["O", 0.6598, 0.0115, 0.9532], ["O", 0.2512, 0.5152, 0.5317], ["O", 0.2641, 0.3753, 0.8854], ["O", 0.5994, 0.6498, 0.6432], ["Zr", 0.1337, 0.4595, 0.8497], ["Zr", 0.7694, 0.1469, 0.6405], ["Y", 0.9174, 0.7046, 0.8624], ["O", 0.3967, 0.1973, 0.8395], ["O", 0.2295, 0.2359, 0.4883], ["O", 0.4713, 0.7172, 0.5592], ["O", 0.7686, 0.842, 0.8653], ["O", 0.4212, 0.1631, 0.9442], ["O", 0.3147, 0.5127, 0.821], ["O", 0.1436, 0.5126, 0.9701], ["O", 0.1363, 0.2907, 0.6912], ["Zr", 0.3948, 0.9913, 0.823], ["O", 0.3739, 0.3094, 0.6659], ["Zr", 0.9491, 0.2012, 0.8575], ["O", 0.6835, 0.4739, 0.5628], ["O", 0.8735, 0.4916, 0.7497], ["O", 0.5384, 0.982, 0.8749], ["Zr", 0.5449, 0.2761, 0.6995], ["O", 0.7345, 0.9979, 0.7368], ["Zr", 0.3551, 0.3529, 0.5363], ["O", 0.9623, 0.2242, 0.7332], ["Zr", 0.4347, 0.3596, 0.8096], ["Zr", 0.0687, 0.6085, 0.532], ["Zr", 0.7672, 0.505, 0.5091], ["O", 0.6687, 0.9542, 0.6565], ["O", 0.9866, 0.0925, 0.7996], ["O", 0.6755, 0.9048, 0.5366], ["O", 0.7907, 0.4846, 0.9511], ["O", 0.3477, 0.3716, 0.9789], ["O", 0.0516, 0.5815, 0.8917], ["Zr", 0.0615, 0.1234, 0.668], ["Zr", 0.9704, 0.6556, 0.7482], ["O", 0.7712, 0.6873, 0.4882], ["O", 0.9057, 0.5736, 0.5561], ["O", 0.148, 0.7699, 0.7472], ["O", 0.6009, 0.5742, 0.7694], ["O", 0.7326, 0.2272, 0.7062], ["O", 0.5586, 0.4602, 0.6899], ["Zr", 0.1327, 0.8948, 0.5966], ["O", 0.633, 0.1294, 0.4648], ["O", 0.0314, 0.8138, 0.9412], ["O", 0.996, 0.3611, 0.8872], ["O", 0.4731, 0.9832, 0.4909], ["O", 0.9238, 0.8575, 0.7551], ["O", 0.8486, 0.8834, 0.9839], ["O", 0.2446, 0.9944, 0.5457], ["O", 0.835, 0.6752, 0.7981], ["O", 0.4728, 0.8071, 0.9582], ["Zr", 0.4472, 0.9713, 0.9325], ["O", 0.625, 0.2737, 0.6342], ["O", 0.1176, 0.1247, 0.9884], ["O", 0.7538, 0.0558, 0.8217], ["O", 0.4769, 0.0995, 0.6853], ["O", 0.2904, 0.7989, 0.5973], ["O", 0.2348, 0.2532, 0.573], ["O", 0.2048, 0.0494, 0.6349], ["Y", 0.9392, 0.6489, 0.6231], ["O", 0.3058, 0.9931, 0.8834], ["Zr", 0.6933, 0.382, 0.8974], ["Zr", 0.2943, 0.2044, 0.8949], ["Y", 0.3788, 0.1507, 0.6182], ["O", 0.8143, 0.3035, 0.8072], ["O", 0.587, 0.4089, 0.8435], ["Zr", 0.3282, 0.6019, 0.5868], ["O", 0.3169, 0.5701, 0.6517], ["O", 0.5651, 0.3413, 0.9409], ["O", 0.6221, 0.6291, 0.9836], ["O", 0.069, 0.8655, 0.8458], ["O", 0.8871, 0.6979, 0.6918], ["O", 0.5872, 0.5159, 0.4804], ["O", 0.9265, 0.2403, 0.6405], ["O", 0.2364, 0.0597, 0.7931], ["Y", 0.2398, 0.7353, 0.6818], ["Zr", 0.54, 0.638, 0.7103], ["O", 0.7933, 0.5245, 0.8637], ["Zr", 0.8205, 0.871, 0.6905], ["O", 0.7524, 0.1034, 0.5762], ["O", 0.1227, 0.1428, 0.8871], ["O", 0.1278, 0.6004, 0.594]]}, "definitions": "The barrier for holes is the channel's valence edge less the insulator's, and that for electrons is the insulator's conduction edge less the channel's. By our own rule, the glass's valence edge passes over one filled level for every 20 anions, which in oxides usually puts it 0.2 to 0.7 eV under the highest, and with nitrogen can put it further. Its conduction edge passes over up to as many empty levels that are spread over fewer than ten atoms.", "run_times": ["r²SCAN and HSE06 on the channel's crystal in our DFT code (8 atoms): 26 s on 16 vCPUs (Intel Xeon).", "melt, quench and vibrations of the glass with PET-MAD, 6 runs (87 atoms): 726 to 2,023 s each on 4 vCPUs (AMD EPYC, Intel Xeon).", "r²SCAN relaxation of the glass in our DFT code, 6 runs (87 atoms): 100 to 357 s each on 16 vCPUs (AMD EPYC, Intel Xeon).", "levels of the glass in our DFT code, once with HSE06 and twice with dielectric-dependent PBE0, 6 runs (87 atoms): 132 to 382 s each on 16 vCPUs (AMD EPYC).", "melt and quench of the insulator on the channel with PET-MAD, 10 runs (220 atoms): 819 to 1,612 s each on 16 vCPUs (AMD EPYC, Intel Xeon).", "r²SCAN relaxation of the stack in our DFT code, 10 runs (220 atoms): 90 to 190 s each on 16 vCPUs (AMD EPYC, Intel Xeon)."]}